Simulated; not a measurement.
{"formula": "Sc3NiSi3", "space_group": "C2/m", "property": "Bader charges", "method": {"name": "r²SCAN, with Bader's analysis of the density", "program": "our DFT code", "known_error": "In our tests on over 100 crystals, our DFT code's and VASP's mean charges of an element differed by 0.01 e in the median, and by about 0.3 e at most, in perchlorates, where our DFT code's match a calculation with all the electrons."}, "notes": ["Sites are numbered by element in the order of the structure's list, and are given only where an element's atoms differ by 0.05 e or more.", "A Bader charge is not an oxidation state: in a salt it's usually smaller, and in an alloy it also counts how the atoms share the space.", "Our own script averages the atoms' charges, and gives any maximum of the density on a bond between two like atoms of a non-metal or metalloid to those atoms.", "Electrons between the atoms, as in an electride, count as an atom's unless the density has a maximum there."], "caution": "The crystal's structure or ground state is in some doubt; see the notes after the results.", "structure": {"cell": {"a": 9.789, "b": 3.975, "c": 12.786, "beta": 110.3}, "sites": [["Sc", "4i", 0.0262, 0, 0.3794], ["Sc", "4i", 0.1002, 0, 0.9209], ["Sc", "4i", 0.2431, 0, 0.2267], ["Ni", "4i", 0.2556, 0, 0.5954], ["Si", "4i", 0.3664, 0, 0.4546], ["Si", "4i", 0.382, 0, 0.924], ["Si", "4i", 0.4596, 0, 0.7627]], "relaxed_in": "r²SCAN", "starting_structure": "a calculated one from the Materials Project"}, "values": {"mean_charges_e": {"Sc": 1.51, "Ni": -0.83, "Si": -1.23}, "charges_of_unlike_sites_e": {"Sc1": 1.55, "Sc2": 1.46, "Sc3": 1.51, "Si1": -0.68, "Si2": -1.55, "Si3": -1.46}, "mean_basin_volumes_Å3": {"Sc": 11.4, "Ni": 15.7, "Si": 22.3}}, "ground_state": {"method": "r²SCAN", "program": "our DFT code", "energy_above_hull_meV_per_atom": 0, "magnetic_order": "none"}, "notes_on_the_results": {"notes": ["The remaining notes are on the crystal's structure and ground state.", "Learned potentials relaxed some other structures of this formula and put them higher, and DFT didn't calculate them, so one may still be lower."]}, "run_times": {"this_property": ["Our DFT code, r²SCAN single point with Bader charges (14 atoms, 441 k-points): 13 s on 16 vCPUs (AMD EPYC)."]}}